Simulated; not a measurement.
{"formula": "Mg2Ge", "space_group": "P-62m", "property": "band gap", "method": {"name": "HSE06, without phonons or spin–orbit coupling", "program": "dft", "known_error": "In our tests HSE06 closed several narrow gaps, of up to 0.3 eV, and an optical one of 0.75 eV. A zero can also be false where the real crystal has a lower symmetry."}, "values": {"band_gap_eV": 0.0}, "measured": ["Measured on Mg2Ge (Fm-3m): band gap 0.53 eV (300 K, indirect).", "Measured on Mg2Ge (CaF2 type, Fm-3m): band gap 0.57 eV (indirect, optical).", "Measured on Mg2Ge (antifluorite, Fm-3m): band gap 0.54 eV (298 K)."], "structure": {"cell": {"a": 7.073, "c": 4.128}, "sites": [["Mg", "3f", 0.4064, 0, 0], ["Mg", "3g", 0.7437, 0, 0.5], ["Ge", "1a", 0, 0, 0], ["Ge", "2d", "1/3", "2/3", 0.5]], "relaxed_in": "r²SCAN", "starting_structure": "a calculated one from the Alexandria database"}, "ground_state": {"method": "r²SCAN", "program": "dft", "energy_above_hull_meV_per_atom": 101, "band_gap_eV": 0.0, "magnetic_order": "none"}, "notes_on_the_results": {"notes": ["The remaining notes are on the crystal's structure and ground state.", "The crystal lies 101 meV per atom above another structure of this formula, a measured one (COD 9009014) in space group Fm-3m."]}, "run_times": {"this_property": ["HSE06 single point with band energies (9 atoms, 112 k-points, bands at 5 k-points): 66 s on 16 vCPUs (AMD EPYC)."]}}